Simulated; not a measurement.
{"formula": "K3BiPu2S6", "space_group": "C2/m", "property": "Bader charges", "method": {"name": "r²SCAN+rVV10, with Bader's analysis of the density", "program": "our DFT code", "known_error": "In our tests on over 100 crystals, our DFT code's and VASP's mean charges of an element differed by 0.01 e in the median, and by about 0.3 e at most, in perchlorates, where our DFT code's match a calculation with all the electrons."}, "notes": ["A Bader charge is not an oxidation state: in a salt it's usually smaller, and in an alloy it also counts how the atoms share the space.", "Our own script averages the atoms' charges, and gives any maximum of the density on a bond between two like atoms of a non-metal or metalloid to those atoms.", "The values leave out spin–orbit coupling.", "The remaining notes are on the crystal's structure and ground state.", "A partly filled 5f shell has several states in r²SCAN, and a calculation can end in one that is up to 0.1 eV per atom above the lowest, with another gap and another ranking of the magnetic orders.", "r²SCAN puts the filled 5f levels of plutonium too high and the empty ones too low, so the real gap may be much wider than r²SCAN's.", "With spin–orbit coupling a gap in r²SCAN+rVV10 is usually too narrow, so it needn't be nearer the real one than the gap without.", "r²SCAN+rVV10 can choose the wrong magnetic order, or give one to a crystal that really has none."], "caution": "The crystal's structure or ground state is in some doubt; see the notes after the results.", "values": {"mean_charges_e": {"K": 0.8, "Bi": 1.38, "Pu": 1.82, "S": -1.24}, "mean_basin_volumes_Å3": {"K": 20.9, "Bi": 22.3, "Pu": 20.8, "S": 32.5}}, "structure": {"cell": {"a": 7.166, "b": 12.408, "c": 7.625, "beta": 108.28}, "sites": [["K", "2a", 0, 0, 0], ["K", "4g", 0, 0.3353, 0], ["Bi", "2d", 0, 0.5, 0.5], ["Pu", "4h", 0, 0.1669, 0.5], ["S", "4i", 0.2332, 0, 0.7082], ["S", "8j", 0.2377, 0.3318, 0.7089]], "relaxed_in": "r²SCAN+rVV10", "starting_structure": "a calculated one from the Alexandria database"}, "ground_state": {"method": "r²SCAN+rVV10", "program": "our DFT code", "energy_above_hull_meV_per_atom": 0, "magnetic_order": "antiferromagnetic"}, "notes_on_the_results": {"notes": ["The remaining notes are on the crystal's structure and ground state.", "The ground state's moments on plutonium are the spins alone, without the orbital moments that spin–orbit coupling brings. The real moments on plutonium, and their order, may be quite different, or they may vanish.", "In its magnetic order, a distortion shifts atoms by up to 0.02 Å, which is averaged out in the structure that is given.", "The ground state's band edges weren't searched for again with spin–orbit coupling, so its gap with that may be too wide."]}, "run_times": {"this_property": ["Our DFT code, r²SCAN+rVV10 single point with Bader charges (48 atoms, 48 k-points, spin-polarised): 25 min on 32 vCPUs (Intel Xeon)."]}}